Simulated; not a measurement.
{"formula": "BeCdSn2As4", "space_group": "I-42m", "property": "electronic permittivity and Born charges", "method": {"name": "HSE06 perturbation theory, with the ions held, on the structure from r²SCAN+rVV10", "program": "dft", "known_error": "In our tests of HSE06 on 19 crystals without moments, the electronic permittivity was typically 2% from the measured one, and at worst 35% too low."}, "notes": ["The structure's stability wasn't tested in HSE06.", "The remaining notes are on the crystal's structure and ground state.", "The ground state's two gaps alone don't show whether spin–orbit coupling has inverted the bands.", "With spin–orbit coupling a gap in r²SCAN+rVV10 is usually too narrow, unless the bands are inverted, so it needn't be nearer the real one than the gap without."], "caution": "Some of these results are doubtful; see the notes after them.", "structure": {"cell": {"a": 5.879, "c": 11.437}, "sites": [["Be", "2a", 0, 0, 0], ["Cd", "2b", 0, 0, 0.5], ["Sn", "4d", 0, 0.5, 0.25], ["As", "8i", 0.2242, 0.2242, 0.1113]], "relaxed_in": "r²SCAN+rVV10", "starting_structure": "a calculated one from the Alexandria database"}, "values": {"electronic_permittivity": null, "refractive_index": null, "principal_refractive_indices": null, "birefringence": null, "reflectance_below_the_gap": null, "electronic_polarisability_Å3_per_formula_unit": null, "electronic_permittivity_tensor": null, "born_charges_e": null}, "ground_state": {"method": "r²SCAN+rVV10", "program": "dft", "energy_above_hull_meV_per_atom": 10, "magnetic_order": "none"}, "notes_on_the_results": {"notes": ["The numbers that follow are only as calculated, and are too unsure to count as results. The response to a field didn't converge with the k-points of our usual mesh, and no finer one was run.", "Electronic permittivity ε∞, with the ions held: 11.10 in the plane of a and b and 10.83 along c, with a mean of 11.01. Well below the gap and above the vibrations, the mean gives a refractive index of 3.318, and the birefringence is 0.040, with the lower index for a field along c.", "Born charges in e, as means over directions: Be +1.17, Cd +1.90, Sn +2.45, As −1.99 (principal values −2.22, −2.06 and −1.71).", "Where the gap without exact exchange is narrow or closed, as it is here, HSE06's electronic permittivity can be far off.", "Spin–orbit coupling may invert the bands, and these values, which leave it out, could then be far off.", "The remaining notes are on the crystal's structure and ground state.", "In r²SCAN+rVV10, a gap as narrow as this crystal's is often half the real one, or less."]}, "run_times": {"this_property": ["HSE06 single point (8 atoms, 36 k-points): 18 s on 16 vCPUs (AMD EPYC).", "HSE06 DFPT permittivity and Born charges with their ground state (8 atoms, 36 k-points): 11 min on 16 vCPUs (AMD EPYC).", "Together these used 2.9 vCPU-hours."]}}